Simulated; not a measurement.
{"material": "amorphous Sn₇₉Al₇In₇Zn₇ oxide", "family": "amorphous oxide semiconductors", "design": {"base": "Sn", "second": "Zn", "second_percent": 7, "third": "Al", "third_percent": 7, "fourth": "In", "fourth_percent": 7}, "nominal_atomic_percent": {"Al": 2.45, "In": 2.45, "O": 65.03, "Sn": 27.62, "Zn": 2.45}, "method": "One cell of this glass, which learned potentials quenched from the melt and DFT then relaxed. One cell's values scatter about the glass's. Springs kept the hot anions from pairing. So fast a quench leaves more disorder than a real glass has, and the composition may really crystallise or unmix. VASP then calculated the cells in r²SCAN+rVV10 at one k-point, without spin. A cell counts as relaxed if no force is over 0.15 eV/Å. A learned potential proposes how the ions follow a strain or a field, and directions in which it slides are pinned. That can leave one cell's modulus a fifth too high. The moduli are Voigt's averages, an upper bound. Neighbours are counted within 1.32 times the cation's usual distance to its three nearest anions, and their means are over the cations. The mean bond length averages each kind of bond's median. The formation energy is from the elements' crystals and molecules, whose runs had their own cutoff and k-meshes, with no correction. The electrons' responses are plain r²SCAN's. The spectrum is of independent electrons on a finer mesh, with the empty bands raised by HSE06's shift. Tauc's line is fitted where α is 30,000 to 200,000 per cm, and no gap is given where it ends well below the cells' lowest transitions. The index is at 633 nm, from ε∞ in a finite field, with that spectrum's dispersion.", "check_against_measurements": {"summary": "Against measurements on dense films and bulk glasses of oxides and oxynitrides, this method's mean error, and its root-mean-square error in a change, were: density 1% low and 5% (45 cases); Young's modulus 18% low and 21% (29 cases); index 1% high and 3% (34 cases); dielectric constant κ 3% low and 37% (76 cases); Tauc gap 13% low and 23% (31 cases, and 1 with no value). Over amorphous materials of all sorts, they were 1% high and 2% for 50 bond lengths, and 1% high and 13% for 53 coordination numbers. No formation energy or thermal conductivity was compared.", "properties": {"density": {"bar": "met", "least_change_taken_as_resolved": "12%"}, "Young's modulus": {"bar": "missed, with an error in a change of 21% (23% among films), against a bar of 11% and 64% for predicting no change", "least_change_taken_as_resolved": "26%"}, "refractive index": {"bar": "missed, with an error in a change of 4.1% among films, against a bar of 3.5% and 19% for predicting no change", "least_change_taken_as_resolved": "7%"}, "dielectric constant κ": {"bar": "missed, with an error in a change of 37% (45% among films), against a bar of 15% and 90% for predicting no change", "least_change_taken_as_resolved": "57%"}, "mean bond length": {"bar": "missed, with an error in a change of 2.7% among films, against a bar of 2% and 22% for predicting no change", "least_change_taken_as_resolved": "4%"}, "mean coordination number": {"bar": "missed, with an error in a change of 13% (15% among films), against a bar of 10% and 69% for predicting no change", "least_change_taken_as_resolved": "17%"}}}, "atoms_in_the_cell": {"Al": 3, "In": 3, "O": 65, "Sn": 27, "Zn": 2}, "density_g_per_cm3": 6.289, "youngs_modulus_gpa": 126.631, "mean_coordination": 5.686, "mean_bond_length_angstrom": 2.054, "formation_energy_ev_per_atom": -1.837, "bulk_modulus_gpa": 118.955, "shear_modulus_gpa": 47.873, "failures": [], "structure_from_the_learned_potential": {"cubic_cell_side_angstrom": 10.837, "positions_angstrom": {"Al": [[10.472, 9.834, 1.24], [6.594, 9.219, 6.184], [6.936, 5.225, 0.002]], "In": [[6.03, 1.813, 3.378], [4.303, 3.945, 0.938], [4.577, 5.086, 8.591]], "O": [[4.854, 1.914, 0.83], [4.958, 0.32, 9.755], [7.765, 10.254, 5.353], [4.043, 6.373, 7.037], [3.323, 3.806, 7.114], [5.333, 5.737, 0.675], [1.916, 1.561, 1.7], [7.364, 9.584, 7.997], [0.986, 5.012, 7.894], [0.752, 3.38, 9.845], [4.932, 8.188, 8.848], [0.601, 7.12, 9.234], [5.525, 3.127, 8.577], [4.957, 3.524, 2.939], [7.456, 1.477, 8.308], [9.118, 8.088, 3.79], [3.476, 0.996, 7.549], [6.634, 8.441, 2.569], [8.722, 3.111, 6.473], [9.834, 1.583, 9.452], [6.818, 7.479, 6.749], [2.159, 10.718, 5.275], [3.092, 9.381, 10.316], [5.044, 10.081, 6.627], [6.928, 5.884, 4.109], [3.751, 7.678, 1.88], [0.837, 2.232, 7.275], [9.252, 4.673, 8.809], [6.477, 5.798, 9.194], [10.687, 9.024, 5.712], [5.622, 2.042, 5.543], [3.838, 5.462, 4.732], [0.612, 10.551, 10.778], [10.512, 3.149, 1.935], [6.922, 3.481, 0.196], [0.317, 9.745, 2.956], [3.176, 6.477, 9.902], [9.441, 5.994, 6.095], [2.866, 8.368, 4.233], [6.527, 8.214, 10.76], [8.872, 7.331, 9.169], [10.317, 0.991, 4.161], [7.541, 0.603, 2.544], [7.853, 3.01, 3.801], [10.288, 9.626, 8.524], [5.126, 10.061, 1.382], [2.792, 10.126, 2.321], [1.382, 4.401, 4.564], [4.888, 0.102, 3.947], [0.858, 6.749, 3.23], [5.504, 8.266, 4.87], [2.345, 1.294, 10.01], [0.248, 5.637, 0.635], [2.44, 4.441, 1.979], [2.891, 1.978, 4.321], [6.576, 4.664, 6.246], [8.177, 6.077, 0.97], [8.976, 8.935, 1.023], [9.917, 0.746, 1.366], [9.445, 5.375, 3.482], [2.302, 9.23, 7.815], [7.592, 0.307, 10.558], [0.661, 8.297, 0.762], [1.195, 6.968, 6.188], [3.238, 3.956, 9.85]], "Sn": [[8.309, 4.624, 5.053], [3.536, 0.346, 0.585], [9.138, 1.924, 2.746], [7.14, 9.798, 1.137], [1.113, 9.066, 9.541], [3.182, 3.862, 3.754], [4.53, 7.633, 0.009], [10.148, 3.085, 8.129], [1.809, 8.851, 5.903], [0.44, 4.919, 2.534], [6.278, 1.856, 10.054], [6.73, 2.799, 7.004], [5.508, 6.364, 5.584], [10.08, 6.282, 7.947], [7.933, 6.918, 2.746], [2.458, 2.509, 8.416], [0.483, 1.745, 0.192], [4.687, 9.065, 3.208], [1.537, 5.321, 9.973], [8.737, 10.779, 8.87], [1.843, 8.233, 2.417], [4.128, 9.982, 8.416], [2.336, 5.347, 6.257], [9.472, 9.936, 4.498], [6.955, 7.737, 8.769], [4.019, 0.785, 5.644], [1.544, 0.613, 3.456]], "Zn": [[9.749, 7.1, 0.139], [10.476, 7.019, 4.777]]}}, "structure_relaxed_by_dft": {"cubic_cell_side_angstrom": 10.823, "positions_angstrom": {"Al": [[10.461, 9.818, 1.24], [6.587, 9.207, 6.174], [6.941, 5.196, 0.001]], "In": [[6.016, 1.806, 3.374], [4.284, 3.942, 0.933], [4.582, 5.076, 8.57]], "O": [[4.849, 1.921, 0.817], [4.973, 0.302, 9.743], [7.751, 10.246, 5.343], [4.02, 6.368, 7.032], [3.32, 3.785, 7.072], [5.34, 5.716, 0.681], [1.907, 1.588, 1.709], [7.363, 9.569, 7.986], [0.981, 4.987, 7.874], [0.737, 3.384, 9.848], [4.927, 8.153, 8.83], [0.625, 7.108, 9.2], [5.511, 3.11, 8.566], [4.944, 3.518, 2.934], [7.453, 1.466, 8.285], [9.098, 8.083, 3.77], [3.477, 0.983, 7.55], [6.609, 8.415, 2.555], [8.723, 3.112, 6.461], [9.824, 1.586, 9.445], [6.803, 7.467, 6.74], [2.151, 10.71, 5.272], [3.1, 9.364, 10.309], [5.038, 10.061, 6.619], [6.906, 5.864, 4.104], [3.751, 7.675, 1.882], [0.838, 2.198, 7.281], [9.242, 4.685, 8.787], [6.477, 5.782, 9.186], [10.659, 9.022, 5.706], [5.613, 2.042, 5.54], [3.828, 5.471, 4.713], [0.627, 10.539, 10.775], [10.487, 3.153, 1.932], [6.957, 3.454, 0.187], [0.315, 9.733, 2.953], [3.165, 6.462, 9.919], [9.413, 5.999, 6.082], [2.852, 8.363, 4.235], [6.515, 8.215, 10.742], [8.869, 7.327, 9.158], [10.302, 1.002, 4.152], [7.535, 0.592, 2.547], [7.835, 3.008, 3.792], [10.292, 9.62, 8.512], [5.122, 10.069, 1.401], [2.779, 10.127, 2.316], [1.366, 4.396, 4.56], [4.875, 0.102, 3.95], [0.846, 6.748, 3.218], [5.494, 8.254, 4.865], [2.352, 1.299, 10.008], [0.245, 5.636, 0.637], [2.43, 4.447, 1.973], [2.886, 1.983, 4.325], [6.56, 4.663, 6.257], [8.165, 6.061, 0.97], [8.965, 8.925, 1.014], [9.906, 0.743, 1.363], [9.426, 5.363, 3.476], [2.302, 9.213, 7.812], [7.592, 0.303, 10.548], [0.667, 8.286, 0.757], [1.181, 6.961, 6.19], [3.231, 3.948, 9.82]], "Sn": [[8.294, 4.616, 5.048], [3.541, 0.345, 0.586], [9.121, 1.927, 2.734], [7.126, 9.784, 1.138], [1.122, 9.051, 9.54], [3.172, 3.863, 3.752], [4.534, 7.607, 0.012], [10.152, 3.095, 8.125], [1.794, 8.848, 5.904], [0.432, 4.915, 2.531], [6.275, 1.846, 10.036], [6.727, 2.794, 6.994], [5.494, 6.355, 5.576], [10.076, 6.293, 7.922], [7.908, 6.901, 2.743], [2.468, 2.499, 8.398], [0.485, 1.744, 0.192], [4.68, 9.055, 3.211], [1.53, 5.31, 9.96], [8.734, 10.767, 8.862], [1.842, 8.228, 2.415], [4.132, 9.953, 8.41], [2.328, 5.341, 6.249], [9.452, 9.931, 4.476], [6.954, 7.724, 8.758], [4.012, 0.786, 5.644], [1.537, 0.622, 3.453]], "Zn": [[9.729, 7.088, 0.146], [10.459, 7.016, 4.766]]}}, "run_times": ["melt and quench on the learned potential PET-MAD-S 1.6 (with VASP's single points, to correct its pressure), 6 runs (98 to 100 atoms): 2,219 to 4,202 s each on 16 vCPUs (AMD EPYC, Intel Xeon).", "r²SCAN+rVV10 relaxation in VASP, 6 runs (98 to 100 atoms): 573 to 1,641 s each on 16 vCPUs (AMD EPYC, Intel Xeon).", "r²SCAN response to a field in VASP, 4 runs (100 atoms): 1,416 to 3,560 s each on 16 vCPUs (AMD EPYC, Intel Xeon).", "r²SCAN+rVV10 force constants in VASP, 4 runs (100 atoms): 1,646 to 2,306 s each on 16 vCPUs (AMD EPYC, Intel Xeon).", "r²SCAN+rVV10 elastic constants in VASP, 6 runs (98 to 100 atoms): 2,903 to 4,308 s each on 16 vCPUs (AMD EPYC, Intel Xeon).", "HSE06 levels in VASP, 4 runs (100 atoms): 302 to 540 s each on 16 vCPUs (AMD EPYC, Intel Xeon).", "r²SCAN optical spectrum in VASP, 4 runs (100 atoms): 1,217 to 2,113 s each on 16 vCPUs (AMD EPYC, Intel Xeon)."]}